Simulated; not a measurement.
{"formula": "Ni(SeO3)2", "space_group": "P2_1/c", "property": "Bader charges", "method": {"name": "r²SCAN+U (U = 2.4 eV on Ni), with Bader's analysis of the density", "program": "our DFT code", "known_error": "In our tests on over 100 crystals, our DFT code's and VASP's mean charges of an element differed by 0.01 e in the median, and by about 0.3 e at most, in perchlorates, where our DFT code's match a calculation with all the electrons."}, "notes": ["A Bader charge is not an oxidation state: in a salt it's usually smaller, and in an alloy it also counts how the atoms share the space.", "Our own script averages the atoms' charges, and gives any maximum of the density on a bond between two like atoms of a non-metal or metalloid to those atoms.", "The remaining notes are on the crystal's structure and ground state.", "In a compound of low-spin Fe, Co or Ni without moments, the gap in r²SCAN+U can be too wide as well as too narrow."], "values": {"mean_charges_e": {"Ni": 1.59, "Se": 2.11, "O": -0.97}, "mean_basin_volumes_Å3": {"Ni": 6.6, "Se": 14.4, "O": 13.6}}, "structure": {"cell": {"a": 4.991, "b": 6.59, "c": 8.64, "beta": 124.47}, "sites": [["Ni", "2a", 0, 0, 0], ["Se", "4e", 0.3153, 0.1722, 0.8003], ["O", "4e", 0.1952, 0.0774, 0.2492], ["O", "4e", 0.2761, 0.7251, 0.5799], ["O", "4e", 0.3035, 0.1618, 0.9977]], "relaxed_in": "r²SCAN+U (U = 2.4 eV on Ni)", "starting_structure": "a guess, made by putting other elements into another crystal's structure, and relaxing or resizing it with learned potentials"}, "ground_state": {"method": "r²SCAN+U", "program": "our DFT code", "energy_above_hull_meV_per_atom": 117, "magnetic_order": "none"}, "run_times": {"this_property": ["Our DFT code, r²SCAN+U single point with Bader charges (18 atoms, 160 k-points): 22 s on 16 vCPUs (AMD EPYC)."]}}